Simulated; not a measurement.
{"formula": "TiRuP", "space_group": "P-62m", "property": "electric field gradients and quadrupole couplings", "method": {"name": "r²SCAN", "program": "dft", "known_error": "In our tests on 74 crystals, 83 quadrupole couplings of various elements lay typically 10% from the measured ones, and within 25% four times in five, though small ones can be far off."}, "notes": ["The gradients are for atoms at rest. Vzz is the tensor's principal value of largest size. A coupling is the size of eQVzz/h, for the isotope's tabulated quadrupole moment Q (Stone, IAEA, INDC(NDS)-0833, 2021). A site's number counts its element's sites in the structure's order.", "The remaining notes are on the crystal's structure and ground state.", "A real form can lie above another if it is made at high pressure or temperature. DFT can also misrank two forms, as r²SCAN puts rutile above anatase, and hcp Co above bcc."], "caution": "Some of these results are doubtful; see the notes after them.", "structure": {"cell": {"a": 6.224, "c": 3.663}, "sites": [["Ti", "3f", 0.4173, 0, 0], ["Ru", "3g", 0.7489, 0, 0.5], ["P", "1a", 0, 0, 0], ["P", "2d", "1/3", "2/3", 0.5]], "relaxed_in": "r²SCAN", "starting_structure": "a calculated one from the Materials Project"}, "values": {"sites": {"Ti": {"Vzz_1e21_V_per_m2": -2.17, "asymmetry": 0.53, "Vzz_axis": "at right angles to c (towards a neighbouring P)", "isotope": "49Ti", "quadrupole_coupling_size_MHz": 13.0, "highest_NQR_line_MHz": 2.7}, "Ru": {"Vzz_1e21_V_per_m2": -2.72, "asymmetry": 0.69, "isotope": "101Ru", "quadrupole_coupling_size_MHz": 30.2, "highest_NQR_line_MHz": 8.42}, "P1": {"Vzz_1e21_V_per_m2": -2.13, "asymmetry": 0.0}, "P2": {"Vzz_1e21_V_per_m2": -0.24, "asymmetry": 0.0}}}, "ground_state": {"method": "r²SCAN", "program": "dft", "energy_above_hull_meV_per_atom": 12, "magnetic_order": "none"}, "notes_on_the_results": {"notes": ["At Ru, P1 and P2, a coarser mesh of k-points may change the gradient by up to a quarter, or by 0.04 × 10²¹ V/m² where it is small.", "The remaining notes are on the crystal's structure and ground state.", "The crystal lies 12 meV per atom above another structure of this formula, one built by analogy with a form of TiFeP, in space group Pnma."]}, "run_times": {"this_property": ["r²SCAN single point with electric field gradients (9 atoms, 3,718 k-points): 26 s on 16 vCPUs (Intel Xeon).", "r²SCAN single point with electric field gradients (9 atoms, 1,700 k-points): 21 s on 4 vCPUs (AMD EPYC).", "Together these used 8.3 vCPU-minutes."]}}